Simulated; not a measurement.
{"formula": "CuPdOSe", "space_group": "P4/nmm", "property": "relaxed structure and formation energy", "method": {"name": "r²SCAN", "program": "dft", "known_error": "On compounds other than oxides and halides in our tests, it missed measured formation enthalpies by 0.06 eV per atom and volumes by 1.6% on average. Its competing phases and elements may have used one too. Put on one zero, their energies agreed within 0.13 meV per atom in nine of ten, but about one magnetic run in fifty ended in another state."}, "notes": ["A learned potential took the relaxation's first steps, and DFT finished it. No distortion of lower symmetry was looked for, except any that an order of spins or orbitals brings, so the crystal may be unstable against one.", "The hull is built from a list of measured and predicted phases of these elements, in the same method. Most of those were relaxed by a learned potential and then loosely by DFT, which in a few left the potential's cell as it was.", "In our tests the cohesive energies of 22 transition metals missed by 0.4 eV per atom on average, and a compound carries its elements' errors in proportion.", "The states at the Fermi level are averaged over about 0.1 eV.", "Our list of phases has no other structure of this formula, so none was compared.", "r²SCAN binds monovalent Cu in oxides too weakly against divalent Cu and the metal, by about 0.1 eV for each Cu atom in our test against measurement. So it makes Cu₂O unstable against CuO and Cu, though the real one is stable."], "structure": {"origin_choice": 2, "cell": {"a": 4.325, "c": 6.58}, "sites": [["Cu", "2c", 0.25, 0.25, 0.2305], ["Pd", "2a", 0.75, 0.25, 0], ["O", "2c", 0.25, 0.25, 0.5105], ["Se", "2c", 0.25, 0.25, 0.7688]], "relaxed_in": "r²SCAN", "before_relaxation": {"source": "a calculated one from the Open Quantum Materials Database", "space_group": "P4/nmm", "origin_choice": 2, "cell": {"a": 4.213, "c": 6.822}, "sites": [["Cu", "2c", 0.25, 0.25, 0.2365], ["Pd", "2a", 0.75, 0.25, 0], ["O", "2c", 0.25, 0.25, 0.5097], ["Se", "2c", 0.25, 0.25, 0.7603]]}}, "values": {"formation_energy_eV_per_atom": -0.104, "energy_above_hull_meV_per_atom": 476, "cohesive_energy_eV_per_atom": 3.44, "band_gap_eV": 0.0, "states_at_fermi_level_per_eV_per_atom": 0.36, "unenhanced_sommerfeld_coefficient_mJ_per_K2_per_mol_of_atoms": 0.85, "density_g_per_cm3": 7.15, "volume_Å3_per_atom": 15.38, "magnetic_order": "none", "dimensions_of_bonding": 3, "is_polar": false, "nearest_neighbours_Å": {"O–Se": 1.7, "Cu–O": 1.84, "Cu–Pd": 2.64}, "neighbours": {"Cu": "1 O at 1.84 Å and 4 Pd at 2.64 Å", "Pd": "4 Cu at 2.64 Å, 4 Se at 2.64 Å and 4 Pd at 3.06 Å [PdSe₄ tetrahedron]", "O": "1 Se at 1.70 Å and 1 Cu at 1.84 Å (Se–O–Cu 180°)", "Se": "1 O at 1.70 Å and 4 Pd at 2.64 Å"}, "lowest_mixture_of_other_formulas": [{"formula": "CuO", "space_group": "C2/c", "share_of_atoms": 0.5, "formation_energy_eV_per_atom": -0.771, "structure_is_from": "the Materials Project"}, {"formula": "PdSe", "space_group": "P4_2/m", "share_of_atoms": 0.5, "formation_energy_eV_per_atom": -0.389, "structure_is_from": "the Materials Project"}], "energy_above_that_mixture_meV_per_atom": 476}, "notes_on_the_results": {"notes": ["The formation energy is relative to fcc Cu, fcc Pd (ferromagnetic in r²SCAN, unlike the real metal; the moments lower that metal by about 10 meV per Pd atom), O₂ molecules and trigonal Se.", "No lower state came from starting with parallel or opposed spins."]}, "run_times": {"relaxation_and_ground_state": ["The learned potential PET-MAD, first guess at the structure, which DFT may not use (8 atoms): 10 s on 4 vCPUs (Intel Xeon).", "r²SCAN single point, 11 runs: from 9 s (8 atoms, 392 k-points, light settings) to 26 s (16 atoms, 196 k-points, spin-polarised, light settings) on 4 vCPUs (AMD EPYC), summing to 2.7 min.", "r²SCAN single point, 2 runs (16 atoms, spin-polarised, light settings): 16 s (192 k-points) and 25 s (250 k-points) on 16 vCPUs (AMD EPYC).", "r²SCAN relaxation (8 atoms, 288 k-points, 7 steps): 26 s on 4 vCPUs (AMD EPYC).", "r²SCAN single point with band energies (8 atoms, 384 k-points, bands at 179 k-points): 23 s on 4 vCPUs (AMD EPYC).", "Together these used 26 vCPU-minutes."]}}